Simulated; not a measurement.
{"material": "amorphous Si₀.₉Y₀.₁O₁.₆₇N₀.₁₉ on 3C-SiC", "family": "amorphous insulators on silicon, germanium and other cubic channels", "design": {"channel": "3C-SiC", "host": "Si", "guest": "Y", "share": 0.1, "nitrogen": 0.1}, "what": "one periodic stack of amorphous Si₀.₉Y₀.₁O₁.₆₇N₀.₁₉ and 3C-SiC(001), with two interfaces", "formula": "Y3C60N7O68Si97", "method": "A stack is periodic, with two abrupt interfaces on 3C-SiC(001), and has no native oxide, interlayer, hydrogen or fixed charge. Both of the channel's faces end in Si. The insulator has just enough extra anions to take the electrons of the faces' cut bonds. The insulator was melted and quenched between the faces by the learned potential PET-MAD, with every mass set to 25 u, under restraints that keep the channel whole, its back bonds free of anions, the anions apart and the film unpolarised. Then r²SCAN relaxed it for up to about eight steps at one k-point, with the channel's inner planes held, and lined up the two sides by the potentials at their atoms. The insulator's edges are medians over 6 cells of the glass alone, which PET-MAD quenched and r²SCAN relaxed. They are from PBE0 with 1/ε∞ of exact exchange, in one snapshot of PET-MAD's zero-point and 300 K vibrations. The channel's edges are HSE06's at r²SCAN's lattice, with the valence edge raised as spin–orbit coupling raises r²SCAN's. The code is our DFT code, but for the channel's lattice and spin–orbit shift and the glass's ε∞, which are VASP's.", "check_against_measurements": {"summary": "This method failed its check, against internal photoemission from one group on 12 channels and photoemission from seven groups on silicon. Between channels, a change in the insulator's conduction edge over the channel's valence edge was 0.68 eV off (root mean square), where 0.5 was allowed and predicting no change gives 0.70. A change of insulator was 0.69 eV off for electrons, against 0.64, and 0.87 for holes, against 0.92. Without silica, both were about twice as far off as predicting no change. Against internal photoemission, the conduction edges of insulators other than silica lay 0.5 eV too low on silicon, on average, and 0.5 eV too high on germanium. Barriers for holes were 0.7 eV too high on average, and Al₂O₃'s and HfO₂'s on silicon 0.9 to 2.3 eV too high. Nine of the alloy channels weren't compared, SiGe among them. The channel's gap, which the barrier for electrons subtracts, is unchecked, as are the density, the permittivity and the bonds.", "properties": {}}, "caveats": ["The potential feels no long-range field, and it sets where the ions near the interface end up, and so the interface's dipole. Melting eight pairs again in r²SCAN moved their mean barriers by up to 0.7 eV, and the standard errors leave that out.", "A stack has a gap if r²SCAN gives it over 0.3 eV at its one k-point. The others are averaged in, and the mean is unsound if they are the majority.", "By our own rule, a cell is partly crystallised if its cations' strongest Bragg peak is over half a perfect crystal's. Glassy ones have 0.15 to 0.4 of it, and some lie between.", "The hybrid's gaps of these glasses can miss those of real films by about 2 eV either way. Silica's is 9.9 eV against a measured 8.9 (Afanas'ev and Stesmans, 2000)."], "against_photoemission": "This very pair wasn't compared. In the check's SiO₂ on 3C-SiC, the insulator's conduction edge over the channel's valence edge is within 0.1 eV of one group's measured value, and the barrier for holes is 1.09 eV above what follows from that group's gap of the insulator. Nitrogen moves the valence edge, and this design may miss by another amount.", "this_stack": {"electron_barrier_ev": 3.52, "hole_barrier_ev": 2.141, "r2scan_gap_at_one_k_point_ev": 1.918}, "mean_of_all_stacks": {"electron_barrier_ev": 3.096, "hole_barrier_ev": 2.561, "percent_with_a_gap": 100.0}, "partly_crystallised": false, "strongest_bragg_peak_of_the_cations": 0.306, "mean_atom_of_the_channel_faces": {"bonds_to_insulator_anions": 2.0, "bonds_to_insulator_cations": 0.0, "bonds_along_the_face": 0.0, "share_with_under_four_bonds": 0.0}, "largest_force_left_ev_angstrom": 0.05, "quench_ps": 13.8, "structure_from_learned_potential": {"lattice_angstrom": [[8.708, 4.354, 0.0], [-4.354, 8.708, 0.0], [0.0, 0.0, 30.731]], "sites_fractional": [["Si", 0.9993, 0.0012, 0.4187], ["Si", 0.2809, 0.0786, 0.4291], ["Si", 0.1726, 0.4047, 0.4347], ["Si", 0.5284, 0.5071, 0.4235], ["Si", 0.3644, 0.7803, 0.428], ["Si", 0.7194, 0.9188, 0.4268], ["Si", 0.6254, 0.2141, 0.4244], ["Si", 0.9006, 0.2985, 0.4163], ["Si", 0.8066, 0.6043, 0.4209], ["Si", 0.082, 0.6962, 0.4193], ["C", 0.2563, 0.2508, 0.3974], ["C", 0.3449, 0.9398, 0.3917], ["C", 0.4461, 0.6479, 0.392], ["C", 0.5586, 0.3536, 0.3888], ["C", 0.6497, 0.0554, 0.3904], ["C", 0.7464, 0.7589, 0.3907], ["C", 0.8514, 0.4544, 0.3859], ["C", 0.9503, 0.148, 0.3843], ["C", 0.0461, 0.8486, 0.3859], ["C", 0.1469, 0.544, 0.3903], ["Si", 0.1061, 0.2016, 0.3545], ["Si", 0.1991, 0.8978, 0.3529], ["Si", 0.2981, 0.5955, 0.3548], ["Si", 0.401, 0.3002, 0.3569], ["Si", 0.4977, 0.9986, 0.3558], ["Si", 0.597, 0.7039, 0.355], ["Si", 0.7022, 0.4017, 0.352], ["Si", 0.7982, 0.0998, 0.352], ["Si", 0.8957, 0.8009, 0.3526], ["Si", 0.0021, 0.4994, 0.3525], ["C", 0.15, 0.05, 0.3188], ["C", 0.45, 0.15, 0.3188], ["C", 0.35, 0.45, 0.3188], ["C", 0.65, 0.55, 0.3188], ["C", 0.55, 0.85, 0.3188], ["C", 0.85, 0.95, 0.3188], ["C", 0.75, 0.25, 0.3188], ["C", 0.05, 0.35, 0.3188], ["C", 0.95, 0.65, 0.3188], ["C", 0.25, 0.75, 0.3188], ["Si", 0.0, 0.0, 0.2834], ["Si", 0.3, 0.1, 0.2834], ["Si", 0.2, 0.4, 0.2834], ["Si", 0.5, 0.5, 0.2834], ["Si", 0.4, 0.8, 0.2834], ["Si", 0.7, 0.9, 0.2834], ["Si", 0.6, 0.2, 0.2834], ["Si", 0.9, 0.3, 0.2834], ["Si", 0.8, 0.6, 0.2834], ["Si", 0.1, 0.7, 0.2834], ["C", 0.25, 0.25, 0.2479], ["C", 0.35, 0.95, 0.2479], ["C", 0.45, 0.65, 0.2479], ["C", 0.55, 0.35, 0.2479], ["C", 0.65, 0.05, 0.2479], ["C", 0.75, 0.75, 0.2479], ["C", 0.85, 0.45, 0.2479], ["C", 0.95, 0.15, 0.2479], ["C", 0.05, 0.85, 0.2479], ["C", 0.15, 0.55, 0.2479], ["Si", 0.1, 0.2, 0.2125], ["Si", 0.2, 0.9, 0.2125], ["Si", 0.3, 0.6, 0.2125], ["Si", 0.4, 0.3, 0.2125], ["Si", 0.5, 1.0, 0.2125], ["Si", 0.6, 0.7, 0.2125], ["Si", 0.7, 0.4, 0.2125], ["Si", 0.8, 0.1, 0.2125], ["Si", 0.9, 0.8, 0.2125], ["Si", 1.0, 0.5, 0.2125], ["C", 0.15, 0.05, 0.1771], ["C", 0.45, 0.15, 0.1771], ["C", 0.35, 0.45, 0.1771], ["C", 0.65, 0.55, 0.1771], ["C", 0.55, 0.85, 0.1771], ["C", 0.85, 0.95, 0.1771], ["C", 0.75, 0.25, 0.1771], ["C", 0.05, 0.35, 0.1771], ["C", 0.95, 0.65, 0.1771], ["C", 0.25, 0.75, 0.1771], ["Si", 0.0, 0.0, 0.1417], ["Si", 0.3, 0.1, 0.1417], ["Si", 0.2, 0.4, 0.1417], ["Si", 0.5, 0.5, 0.1417], ["Si", 0.4, 0.8, 0.1417], ["Si", 0.7, 0.9, 0.1417], ["Si", 0.6, 0.2, 0.1417], ["Si", 0.9, 0.3, 0.1417], ["Si", 0.8, 0.6, 0.1417], ["Si", 0.1, 0.7, 0.1417], ["C", 0.25, 0.25, 0.1063], ["C", 0.35, 0.95, 0.1063], ["C", 0.45, 0.65, 0.1063], ["C", 0.55, 0.35, 0.1063], ["C", 0.65, 0.05, 0.1063], ["C", 0.75, 0.75, 0.1063], ["C", 0.85, 0.45, 0.1063], ["C", 0.95, 0.15, 0.1063], ["C", 0.05, 0.85, 0.1063], ["C", 0.15, 0.55, 0.1063], ["Si", 0.0992, 0.201, 0.0719], ["Si", 0.1988, 0.9024, 0.0727], ["Si", 0.3029, 0.6037, 0.0696], ["Si", 0.401, 0.3066, 0.0708], ["Si", 0.4976, 0.0048, 0.0724], ["Si", 0.597, 0.7005, 0.0684], ["Si", 0.7029, 0.4017, 0.0684], ["Si", 0.8014, 0.0979, 0.0724], ["Si", 0.8992, 0.7976, 0.0713], ["Si", 0.996, 0.4995, 0.0694], ["C", 0.15, 0.0515, 0.0377], ["C", 0.4494, 0.1559, 0.0372], ["C", 0.3556, 0.4565, 0.0316], ["C", 0.6519, 0.5524, 0.0276], ["C", 0.5427, 0.8586, 0.0354], ["C", 0.8499, 0.9484, 0.0372], ["C", 0.7549, 0.2437, 0.0358], ["C", 0.0485, 0.3472, 0.0343], ["C", 0.9461, 0.6509, 0.033], ["C", 0.2472, 0.7574, 0.0367], ["Si", 0.0064, 0.9833, 0.0035], ["Si", 0.2937, 0.1203, 0.0036], ["Si", 0.1982, 0.4059, 0.0007], ["Si", 0.5089, 0.4818, 0.99], ["Si", 0.3814, 0.8415, 0.0023], ["Si", 0.6945, 0.9143, 0.003], ["Si", 0.6029, 0.1931, 0.0029], ["Si", 0.911, 0.2618, 0.0001], ["Si", 0.7972, 0.6339, 0.9923], ["Si", 0.1024, 0.6986, 0.0011], ["O", 0.2835, 0.5383, 0.8144], ["O", 0.5267, 0.5421, 0.8502], ["O", 0.8268, 0.8325, 0.5392], ["N", 0.43, 0.3235, 0.8749], ["O", 0.3099, 0.5617, 0.6495], ["O", 0.0347, 0.3088, 0.7796], ["O", 0.1371, 0.7557, 0.8084], ["O", 0.3698, 0.0431, 0.4724], ["O", 0.8393, 0.1444, 0.5316], ["O", 0.0066, 0.7996, 0.7001], ["O", 0.4199, 0.0454, 0.8441], ["Si", 0.5711, 0.511, 0.5705], ["O", 0.5655, 0.626, 0.6625], ["N", 0.4993, 0.5441, 0.9356], ["O", 0.1278, 0.0461, 0.4484], ["Si", 0.3259, 0.424, 0.6186], ["Si", 0.9054, 0.1809, 0.6627], ["O", 0.4245, 0.4914, 0.7259], ["Si", 0.551, 0.4401, 0.8941], ["O", 0.8654, 0.3383, 0.9576], ["O", 0.9635, 0.1182, 0.9755], ["Si", 0.4027, 0.3258, 0.7398], ["O", 0.633, 0.9408, 0.4713], ["O", 0.9134, 0.2486, 0.6127], ["Y", 0.1786, 0.6542, 0.5304], ["Si", 0.9886, 0.8629, 0.6534], ["O", 0.4375, 0.7868, 0.4759], ["Si", 0.4818, 0.2008, 0.8379], ["O", 0.2418, 0.4677, 0.5717], ["Si", 0.855, 0.4403, 0.9169], ["Si", 0.3264, 0.1369, 0.6328], ["O", 0.324, 0.0166, 0.6716], ["Si", 0.1504, 0.9422, 0.5802], ["O", 0.2882, 0.6822, 0.8854], ["O", 0.7725, 0.2537, 0.4453], ["Si", 0.8525, 0.7052, 0.577], ["O", 0.6489, 0.0537, 0.9758], ["Y", 0.1473, 0.7051, 0.7403], ["Si", 0.6397, 0.1204, 0.7153], ["O", 0.0837, 0.2666, 0.5412], ["Si", 0.829, 0.9895, 0.5536], ["O", 0.4632, 0.6467, 0.5746], ["O", 0.4872, 0.1309, 0.6149], ["Si", 0.7327, 0.0626, 0.8118], ["O", 0.3821, 0.7423, 0.9621], ["O", 0.9929, 0.272, 0.6955], ["Si", 0.9612, 0.1962, 0.5658], ["Si", 0.4205, 0.6012, 0.6867], ["O", 0.4915, 0.4122, 0.6047], ["O", 0.9458, 0.6513, 0.4479], ["Si", 0.2136, 0.3629, 0.5299], ["O", 0.6471, 0.92, 0.8209], ["O", 0.7362, 0.7819, 0.9744], ["O", 0.6462, 0.1827, 0.8369], ["O", 0.9713, 0.4122, 0.882], ["O", 0.7097, 0.401, 0.8944], ["O", 0.9631, 0.0267, 0.6582], ["Si", 0.4281, 0.6953, 0.9147], ["O", 0.357, 0.2773, 0.5252], ["O", 0.5173, 0.817, 0.8907], ["O", 0.8696, 0.9543, 0.4476], ["O", 0.7458, 0.1689, 0.6777], ["O", 0.6707, 0.5581, 0.4478], ["O", 0.7228, 0.101, 0.7601], ["O", 0.0267, 0.3316, 0.4467], ["Si", 0.4988, 0.8928, 0.8434], ["O", 0.3752, 0.7615, 0.7025], ["O", 0.4986, 0.961, 0.5444], ["O", 0.4376, 0.4534, 0.4632], ["O", 0.7157, 0.0137, 0.5906], ["Si", 0.0924, 0.3451, 0.7317], ["O", 0.2114, 0.741, 0.4497], ["O", 0.5454, 0.2138, 0.4705], ["N", 0.2637, 0.2878, 0.6408], ["Si", 0.2685, 0.6992, 0.8328], ["Si", 0.5513, 0.9971, 0.5933], ["O", 0.1489, 0.5518, 0.9759], ["O", 0.9804, 0.624, 0.5586], ["O", 0.1254, 0.8439, 0.6219], ["O", 0.994, 0.0223, 0.5725], ["O", 0.188, 0.8685, 0.5365], ["Y", 0.0112, 0.2419, 0.8408], ["O", 0.5669, 0.9709, 0.7066], ["O", 0.5179, 0.2343, 0.7154], ["O", 0.8463, 0.5842, 0.9438], ["Si", 0.407, 0.4395, 0.8302], ["O", 0.2477, 0.0665, 0.5912], ["N", 0.1952, 0.4656, 0.4865], ["Si", 0.5674, 0.7044, 0.6152], ["O", 0.8706, 0.7911, 0.6229], ["O", 0.1008, 0.5071, 0.7242], ["Si", 0.4816, 0.9393, 0.4934], ["O", 0.2459, 0.2597, 0.9757], ["O", 0.0546, 0.8439, 0.9759], ["Si", 0.4857, 0.3383, 0.4988], ["O", 0.3998, 0.792, 0.8153], ["O", 0.8851, 0.0712, 0.8297], ["O", 0.2481, 0.2792, 0.7302], ["N", 0.7019, 0.6204, 0.5872], ["O", 0.5979, 0.4197, 0.5278], ["N", 0.4311, 0.308, 0.7944], ["Si", 0.444, 0.9039, 0.6785], ["O", 0.3408, 0.9855, 0.9762], ["O", 0.5579, 0.3254, 0.9736], ["N", 0.5145, 0.8638, 0.6277]]}, "structure_after_r2scan": {"lattice_angstrom": [[8.708, 4.354, 0.0], [-4.354, 8.708, 0.0], [0.0, 0.0, 30.731]], "sites_fractional": [["Si", 0.9992, 0.0005, 0.4194], ["Si", 0.2823, 0.0755, 0.4302], ["Si", 0.1736, 0.4009, 0.4355], ["Si", 0.5287, 0.5053, 0.424], ["Si", 0.3663, 0.7772, 0.4285], ["Si", 0.7194, 0.9173, 0.4268], ["Si", 0.6259, 0.2119, 0.4235], ["Si", 0.8996, 0.2981, 0.4173], ["Si", 0.8066, 0.6036, 0.4213], ["Si", 0.0831, 0.6951, 0.4202], ["C", 0.2572, 0.2486, 0.3981], ["C", 0.3461, 0.9385, 0.3922], ["C", 0.4469, 0.6459, 0.3922], ["C", 0.5589, 0.3531, 0.3888], ["C", 0.6508, 0.0538, 0.3901], ["C", 0.7472, 0.7581, 0.3908], ["C", 0.8513, 0.4536, 0.3862], ["C", 0.9501, 0.1478, 0.385], ["C", 0.047, 0.8481, 0.3866], ["C", 0.1476, 0.5427, 0.3909], ["Si", 0.1057, 0.201, 0.355], ["Si", 0.1996, 0.8976, 0.3534], ["Si", 0.2981, 0.5951, 0.3552], ["Si", 0.4012, 0.2999, 0.3572], ["Si", 0.4978, 0.998, 0.3559], ["Si", 0.5975, 0.7031, 0.3552], ["Si", 0.7024, 0.4016, 0.3522], ["Si", 0.7991, 0.0998, 0.3522], ["Si", 0.8965, 0.8011, 0.353], ["Si", 0.0022, 0.4988, 0.3531], ["C", 0.15, 0.05, 0.3188], ["C", 0.45, 0.15, 0.3188], ["C", 0.35, 0.45, 0.3188], ["C", 0.65, 0.55, 0.3188], ["C", 0.55, 0.85, 0.3188], ["C", 0.85, 0.95, 0.3188], ["C", 0.75, 0.25, 0.3188], ["C", 0.05, 0.35, 0.3188], ["C", 0.95, 0.65, 0.3188], ["C", 0.25, 0.75, 0.3188], ["Si", 0.0, 0.0, 0.2834], ["Si", 0.3, 0.1, 0.2834], ["Si", 0.2, 0.4, 0.2834], ["Si", 0.5, 0.5, 0.2834], ["Si", 0.4, 0.8, 0.2834], ["Si", 0.7, 0.9, 0.2834], ["Si", 0.6, 0.2, 0.2834], ["Si", 0.9, 0.3, 0.2834], ["Si", 0.8, 0.6, 0.2834], ["Si", 0.1, 0.7, 0.2834], ["C", 0.25, 0.25, 0.2479], ["C", 0.35, 0.95, 0.2479], ["C", 0.45, 0.65, 0.2479], ["C", 0.55, 0.35, 0.2479], ["C", 0.65, 0.05, 0.2479], ["C", 0.75, 0.75, 0.2479], ["C", 0.85, 0.45, 0.2479], ["C", 0.95, 0.15, 0.2479], ["C", 0.05, 0.85, 0.2479], ["C", 0.15, 0.55, 0.2479], ["Si", 0.1, 0.2, 0.2125], ["Si", 0.2, 0.9, 0.2125], ["Si", 0.3, 0.6, 0.2125], ["Si", 0.4, 0.3, 0.2125], ["Si", 0.5, 1.0, 0.2125], ["Si", 0.6, 0.7, 0.2125], ["Si", 0.7, 0.4, 0.2125], ["Si", 0.8, 0.1, 0.2125], ["Si", 0.9, 0.8, 0.2125], ["Si", 1.0, 0.5, 0.2125], ["C", 0.15, 0.05, 0.1771], ["C", 0.45, 0.15, 0.1771], ["C", 0.35, 0.45, 0.1771], ["C", 0.65, 0.55, 0.1771], ["C", 0.55, 0.85, 0.1771], ["C", 0.85, 0.95, 0.1771], ["C", 0.75, 0.25, 0.1771], ["C", 0.05, 0.35, 0.1771], ["C", 0.95, 0.65, 0.1771], ["C", 0.25, 0.75, 0.1771], ["Si", 0.0, 0.0, 0.1417], ["Si", 0.3, 0.1, 0.1417], ["Si", 0.2, 0.4, 0.1417], ["Si", 0.5, 0.5, 0.1417], ["Si", 0.4, 0.8, 0.1417], ["Si", 0.7, 0.9, 0.1417], ["Si", 0.6, 0.2, 0.1417], ["Si", 0.9, 0.3, 0.1417], ["Si", 0.8, 0.6, 0.1417], ["Si", 0.1, 0.7, 0.1417], ["C", 0.25, 0.25, 0.1063], ["C", 0.35, 0.95, 0.1063], ["C", 0.45, 0.65, 0.1063], ["C", 0.55, 0.35, 0.1063], ["C", 0.65, 0.05, 0.1063], ["C", 0.75, 0.75, 0.1063], ["C", 0.85, 0.45, 0.1063], ["C", 0.95, 0.15, 0.1063], ["C", 0.05, 0.85, 0.1063], ["C", 0.15, 0.55, 0.1063], ["Si", 0.0993, 0.2006, 0.0718], ["Si", 0.199, 0.902, 0.0726], ["Si", 0.3031, 0.603, 0.0696], ["Si", 0.4015, 0.3059, 0.0705], ["Si", 0.4977, 0.0035, 0.0721], ["Si", 0.5979, 0.6996, 0.0683], ["Si", 0.7028, 0.401, 0.0686], ["Si", 0.8014, 0.0972, 0.0725], ["Si", 0.8993, 0.7976, 0.0712], ["Si", 0.9965, 0.4994, 0.0695], ["C", 0.1503, 0.051, 0.0379], ["C", 0.4498, 0.1546, 0.0374], ["C", 0.3567, 0.4558, 0.0317], ["C", 0.6538, 0.5512, 0.028], ["C", 0.5429, 0.8566, 0.0354], ["C", 0.8499, 0.948, 0.0375], ["C", 0.7542, 0.2426, 0.0369], ["C", 0.048, 0.3471, 0.0346], ["C", 0.9471, 0.6509, 0.0338], ["C", 0.2475, 0.7567, 0.0372], ["Si", 0.0061, 0.9845, 0.004], ["Si", 0.2948, 0.1177, 0.0038], ["Si", 0.1989, 0.4045, 0.0012], ["Si", 0.5121, 0.4808, 0.9904], ["Si", 0.3818, 0.8375, 0.0024], ["Si", 0.6952, 0.9121, 0.0032], ["Si", 0.6037, 0.1919, 0.0034], ["Si", 0.9085, 0.2628, 0.0012], ["Si", 0.8006, 0.6319, 0.9931], ["Si", 0.1025, 0.6987, 0.0017], ["O", 0.3007, 0.5344, 0.8126], ["O", 0.5378, 0.5459, 0.8498], ["O", 0.8289, 0.8148, 0.5391], ["N", 0.4484, 0.3248, 0.8747], ["O", 0.3167, 0.5466, 0.6493], ["O", 0.0485, 0.2827, 0.7831], ["O", 0.1414, 0.7403, 0.8089], ["O", 0.3667, 0.0345, 0.4745], ["O", 0.8425, 0.1266, 0.5346], ["O", 0.0178, 0.7646, 0.6986], ["O", 0.4312, 0.0453, 0.846], ["Si", 0.5742, 0.4937, 0.5693], ["O", 0.5729, 0.6068, 0.6615], ["N", 0.5085, 0.5449, 0.9361], ["O", 0.128, 0.0447, 0.449], ["Si", 0.3315, 0.4053, 0.6196], ["Si", 0.9192, 0.1516, 0.6649], ["O", 0.4338, 0.4699, 0.7247], ["Si", 0.564, 0.4454, 0.8937], ["O", 0.8503, 0.3392, 0.9601], ["O", 0.9632, 0.1206, 0.9766], ["Si", 0.4159, 0.3058, 0.74], ["O", 0.6322, 0.9363, 0.4713], ["O", 0.9291, 0.2233, 0.6155], ["Y", 0.1908, 0.6414, 0.5337], ["Si", 0.9985, 0.8338, 0.6529], ["O", 0.4399, 0.7792, 0.4765], ["Si", 0.498, 0.1984, 0.8389], ["O", 0.2406, 0.4462, 0.5741], ["Si", 0.8654, 0.4382, 0.9187], ["Si", 0.3341, 0.1201, 0.6358], ["O", 0.3329, 0.9972, 0.6738], ["Si", 0.1591, 0.9258, 0.5814], ["O", 0.2921, 0.6721, 0.8854], ["O", 0.7705, 0.2537, 0.446], ["Si", 0.8564, 0.6856, 0.5762], ["O", 0.65, 0.0523, 0.9767], ["Y", 0.1523, 0.6747, 0.7417], ["Si", 0.651, 0.0959, 0.7167], ["O", 0.0889, 0.2466, 0.542], ["Si", 0.8329, 0.9699, 0.5552], ["O", 0.4643, 0.6292, 0.5732], ["O", 0.4932, 0.1125, 0.6167], ["Si", 0.7437, 0.0484, 0.8141], ["O", 0.376, 0.7351, 0.9628], ["O", 0.007, 0.2364, 0.6993], ["Si", 0.9687, 0.1747, 0.5674], ["Si", 0.4291, 0.5822, 0.6862], ["O", 0.4952, 0.3953, 0.6037], ["O", 0.9458, 0.65, 0.4481], ["Si", 0.2151, 0.3481, 0.5305], ["O", 0.6551, 0.909, 0.825], ["O", 0.7376, 0.7789, 0.9753], ["O", 0.662, 0.174, 0.8385], ["O", 0.9881, 0.3957, 0.8877], ["O", 0.7235, 0.4101, 0.8929], ["O", 0.9757, 0.9974, 0.6596], ["Si", 0.429, 0.6919, 0.9157], ["O", 0.3604, 0.2665, 0.5255], ["O", 0.5152, 0.8182, 0.8936], ["O", 0.869, 0.9541, 0.448], ["O", 0.7596, 0.1417, 0.6797], ["O", 0.6707, 0.5581, 0.4481], ["O", 0.731, 0.0791, 0.7622], ["O", 0.0256, 0.3324, 0.4474], ["Si", 0.5036, 0.8905, 0.8456], ["O", 0.3858, 0.7409, 0.7035], ["O", 0.5038, 0.9505, 0.545], ["O", 0.4398, 0.4509, 0.4645], ["O", 0.7215, 0.9911, 0.5929], ["Si", 0.1057, 0.3136, 0.7347], ["O", 0.2136, 0.7371, 0.4504], ["O", 0.5397, 0.2054, 0.4682], ["N", 0.2793, 0.2729, 0.6463], ["Si", 0.2762, 0.692, 0.8329], ["Si", 0.5562, 0.9798, 0.5943], ["O", 0.1488, 0.5508, 0.9774], ["O", 0.9873, 0.6083, 0.558], ["O", 0.1348, 0.8186, 0.6208], ["O", 0.0003, 1.0, 0.5729], ["O", 0.2044, 0.8563, 0.5377], ["Y", 0.0199, 0.2246, 0.8448], ["O", 0.5773, 0.947, 0.7077], ["O", 0.5305, 0.2107, 0.7169], ["O", 0.8596, 0.5831, 0.9454], ["Si", 0.425, 0.4369, 0.8289], ["O", 0.2454, 0.0553, 0.5953], ["N", 0.1978, 0.4552, 0.4883], ["Si", 0.5695, 0.6857, 0.6142], ["O", 0.8777, 0.7683, 0.6224], ["O", 0.112, 0.4751, 0.7263], ["Si", 0.482, 0.9318, 0.4939], ["O", 0.2462, 0.2577, 0.9766], ["O", 0.0545, 0.8446, 0.977], ["Si", 0.4857, 0.329, 0.4977], ["O", 0.403, 0.7927, 0.8172], ["O", 0.8956, 0.0538, 0.8326], ["O", 0.2622, 0.2502, 0.7344], ["N", 0.7042, 0.6032, 0.586], ["O", 0.6034, 0.4008, 0.5272], ["N", 0.4511, 0.3029, 0.7946], ["Si", 0.4524, 0.8835, 0.6794], ["O", 0.3414, 0.9821, 0.9769], ["O", 0.5585, 0.324, 0.9745], ["N", 0.5167, 0.8444, 0.6276]]}, "definitions": "The barrier for holes is the channel's valence edge less the insulator's, and that for electrons is the insulator's conduction edge less the channel's. By our own rule, the glass's valence edge passes over one filled level for every 20 anions, which in oxides usually puts it 0.2 to 0.7 eV under the highest, and with nitrogen can put it further. Its conduction edge passes over up to as many empty levels that are spread over fewer than ten atoms.", "run_times": ["r²SCAN and HSE06 on the channel's crystal in our DFT code (8 atoms): 9 s on 16 vCPUs (AMD EPYC).", "melt, quench and vibrations of the glass with PET-MAD, 6 runs (114 atoms): 2,465 to 4,131 s each on 4 vCPUs (AMD EPYC).", "r²SCAN relaxation of the glass in our DFT code, 6 runs (114 atoms): 252 to 622 s each on 16 vCPUs (Intel Xeon).", "levels of the glass in our DFT code, once with HSE06 and twice with dielectric-dependent PBE0, 6 runs (114 atoms): 255 to 846 s each on 16 vCPUs (Intel Xeon).", "melt and quench of the insulator on the channel with PET-MAD, 10 runs (235 atoms): 722 to 1,293 s each on 16 vCPUs (AMD EPYC, Intel Xeon).", "r²SCAN relaxation of the stack in our DFT code, 10 runs (235 atoms): 107 to 227 s each on 16 vCPUs (Intel Xeon)."]}